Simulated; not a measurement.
{"property": "capture of carriers at a defect's level", "host": "Hf₀.₅Zr₀.₅O₂ in hafnia's polar orthorhombic form, with Hf and Zr in alternate (001) planes", "formula": "HfZrO4", "space_group": "Pc", "defect": "Ga on a site of Hf next to Sr on a site of Hf", "symbol": "Ga_Hf–Sr_Hf", "level": "(0/-1)", "series": ["Capture at the levels of Ga_Hf–Sr_Hf in Hf₀.₅Zr₀.₅O₂ in hafnia's polar orthorhombic form, with Hf and Zr in alternate (001) planes", "Capture at the (0/-1) level of Ga_Hf in Hf₀.₅Zr₀.₅O₂ in hafnia's polar orthorhombic form, with Hf and Zr in alternate (001) planes, alone and with a neighbouring defect", "Capture at the (0/-1) level of Sr_Hf in Hf₀.₅Zr₀.₅O₂ in hafnia's polar orthorhombic form, with Hf and Zr in alternate (001) planes, alone and with a neighbouring defect"], "method": "Every value is calculated by DFT, and not measured, in our plane-wave PAW DFT code. Each is under its method's name: the screened hybrid HSE06; DD-r²SCAN, which is r²SCAN with a share of 1/ε∞ = 0.205 of unscreened exact exchange; the middle-range hybrid HISS; or plain r²SCAN, whose gap is too narrow. The cell has 144 sites, on r²SCAN's lattice, with one mean-value k-point and smooth cutoffs centred on 510 eV (HSE06 and HISS) and 540 eV (DD-r²SCAN and r²SCAN). Each charge's start came from a search of many sites, shapes and spins in r²SCAN and HSE06, on an earlier build. HSE06 relaxed those starts. To find two states that a downhill path joins, one charge's structure is then given the other charge and relaxed. Each method relaxed both states at those spins, and followed each along the line through the minima, with closed shells kept unpolarised. Lower electronic states were searched for at both minima's structures, and not at the other points. The points take a looser SCF tolerance than the default, which moved a test's energy by under 0.2 meV. Where the carrier leaves its orbital on the defect, the difference of the two curves is extended as a straight line. Levels have Kumagai and Oba's correction (Phys. Rev. B 89, 195205), and count from that method's own band edges. The ions beyond the cell are added, as a second vibration that a point charge displaces, to the relaxation energies, Huang–Rhys factors, light, barriers and cross-sections. Cross-sections follow Alkauskas, Yan and Van de Walle (Phys. Rev. B 90, 075202), on each method's anharmonic curves. All take HSE06's electron–phonon coupling with the bands within 26 meV of the edge, uncorrected for the cell's charge, and a point charge's Sommerfeld factor at HSE06's harmonic mean mass. That analysis is by our own code. There is no spin–orbit coupling, dispersion term, vibrational entropy or narrowing of the gap by vibrations.", "lab_check": {"result": "This kind missed most of the marks that were set before it was compared with measurements. Only its levels passed. The figures are HSE06's, mostly for Si, Ge and GaN, and no gate oxide or silicon nitride was checked.", "levels": "Passed in HSE06 and DD-r²SCAN, and missed in the other two. 55 of 57 were found, and missed by 0.13 eV on average (10% of the gap), and by up to 0.67. DD-r²SCAN's missed by 0.13, HISS's by 0.18 and r²SCAN's by 0.28. Differences within a host missed by 0.14 eV, which is 90% of their mean size, though those over 0.2 eV had the right sign in 93% of pairs. The only three in oxides (Ga₂O₃ and ZnO) were all about 0.4 eV too shallow (34 to 71% of their depth). HSE06's gaps of GaN and AlN are 8% too narrow, and the other hybrids' 5 to 16% too wide. Oxides' gaps may be further off.", "relaxation_energies": "Missed. 20 were too large by 0.17 eV on average (53% of the measured mean), as an offset and not a factor, and the other hybrids' were larger still. In GaN about 0.07 eV of that comes from how the measured ones are defined. Changes within a host were good to 28%, and those over 0.1 eV had the right sign in 96% of pairs. Ten phonon energies were 37% too low, largely as they leave out the ions beyond the cell.", "light": "Missed. All 16 energies were too low, by 0.45 eV on average (17%; DD-r²SCAN's missed by 12% and HISS's by 11%) and by up to 1.3 in ZnO, though changes over 0.2 eV within a host all had the right sign. Ten widths in GaN were within 11% on average, but their order was unreliable.", "cross_sections": "Missed badly. 30 of 44 got a value. The 16 that release under three times their relaxation energy were off by a median factor of 10, and by up to 10⁵. The other 14 were off by a median factor of about 6,000, and by up to 10¹⁰ or more, nearly all too low, as were all 7 at attractive centres.", "barriers": "Missed. The cross-sections' own had a value for only 11, which missed by 0.02 eV on average, or as much as their size. Of the 16 classical barriers on the curves, 8 were under 0.1 eV, and the rest were 0.12 to 2.3 eV. So a high barrier or a small cross-section here doesn't show that the real capture is slow."}, "known_error": "A random sample, of 69 levels of 25 defects, was repeated in HSE06 in a cell about twice as large, at one k-point. In gaps over 2 eV the levels moved by 0.3% of the gap on average, the relaxation energies by 1.5% of their mean and the barriers by 5% of theirs. In narrower gaps those were 1.3%, 7% and 27%, the last mostly in a few cases. Cross-sections typically moved under twofold, but at worst by over 10⁵ (in Ge). By the later, fuller set of those repeats, about one in nine distances between the minima, and one in seven Huang–Rhys factors, moved by 10% or more. Searching 26 crossings in all coordinates changed their barriers by about 20% of their mean, and lowered 5 by over 0.1 eV. In a small cell, VASP's HSE06 repeated 172 sums of the two relaxation energies to 0.3% of their mean in the wider gaps, and to 0.5% in the narrower. In one more it ended in another electronic state, and was 55% higher. A barrier that rests on an extended curve is rough. Searching 61 defects again, with three times the random moves, found a lower state at 7 of their 183 stable charges (4%).", "definitions": "Q is the mass-weighted distance along the straight line from the higher charge's minimum (x = 0) to the lower's (x = 1). A charge's relaxation energy is its energy at the other's structure above its own minimum. Its phonon energy is from the cell's curvature along Q about that minimum, and its Huang–Rhys factor counts the phonons in its relaxation. A barrier on the curves is the least classical energy at which the two states meet, with the carrier at its band's edge. Tunnelling or a crossing off the line can make a real activation energy far lower, and a repulsive centre's field adds to it. Marcus's is (released − λ)²/4λ, for the mean relaxation energy λ, where the two are within twofold. A capture is inverted if it releases more than the final charge's relaxation energy. Light's energies are vertical ones, between the level and that band's edge. They're given where they lie in the gap and both charges keep the carrier on the defect, and don't show that it glows. A width is at half height, for a Gaussian. It takes one vibration along the line for all those in the cell, and so is narrower than they would give wherever soft and stiff ones both take part. A cross-section is for direct capture by many phonons alone, into one final structure, and is the coefficient over √(3kT/m), with the density-of-states mass. It leaves out capture through excited or hydrogen-like states, other vibrations, Auger capture and light, so a real one can be far larger. The carrier is taken to be in its band, though many oxides trap holes by themselves. A host's atom between the sites, with an empty site beside it, has sometimes just swung aside by about 1 Å, with its bonds whole. A small v is a vacancy.", "notes_with_values_in_HSE06_unless_they_name_another_method": ["In this host HSE06 traps a hole with no defect, about 0.35 eV from its band's edge. So a defect binds one only by as much as its level is deeper than that.", "Some of these results are doubtful; see the notes after them."], "band_gap_eV": {"HSE06": 5.62, "DD-r²SCAN": 6.33, "HISS": 6.49, "r²SCAN": 4.47}, "level_above_valence_band_eV": {"HSE06": 0.75, "DD-r²SCAN": 1.11, "HISS": 1.24, "r²SCAN": 0.08}, "distance_between_the_minima_u½Å": {"HSE06": 2.81, "DD-r²SCAN": 2.76, "HISS": 2.77, "r²SCAN": 2.58}, "longest_move_of_an_atom_Å": {"HSE06": 0.26, "DD-r²SCAN": 0.22, "HISS": 0.18, "r²SCAN": 0.26}, "part_of_each_relaxation_energy_from_ions_beyond_the_cell_eV": 0.29, "states": [{"charge": 0, "net_spin_μB": 1, "structure_in_HSE06": "One O lies between the sites, with 1 O at 1.44 Å, 1 Ga at 1.96 Å, 1 Zr at 2.23 Å and 1 Sr at 2.89 Å. One Sr lies 0.32 Å from a 7-fold site of Hf, with 8 O at 2.33 to 2.89 Å. One Ga lies 0.58 Å from a 7-fold site of Hf, with 4 O at 1.84 to 1.96 Å. A 3-fold site of O is empty, 1.19 Å from the O, 1.74 Å from the Sr and 2.46 Å from the Ga.", "relaxation_is_a_rough_one_from_an_extended_curve_in": "HSE06, DD-r²SCAN and r²SCAN", "relaxation_energy_eV": {"HSE06": 1.13, "DD-r²SCAN": 1.23, "HISS": 1.37, "r²SCAN": 1.04}, "phonon_energy_meV": {"HSE06": 33, "DD-r²SCAN": 34, "HISS": 35, "r²SCAN": 28}, "Huang_Rhys_factor": {"HSE06": 29.0, "DD-r²SCAN": 31.0, "HISS": 34.0, "r²SCAN": 30.0}}, {"charge": -1, "net_spin_μB": 0, "structure_in_HSE06": "One O lies between the sites, with 1 O at 1.44 Å, 1 Ga at 1.96 Å, 1 Zr at 2.23 Å and 1 Sr at 2.86 Å. One Sr lies 0.33 Å from a 7-fold site of Hf, with 8 O at 2.33 to 2.87 Å. One Ga lies 0.58 Å from a 7-fold site of Hf, with 4 O at 1.84 to 1.96 Å. A 3-fold site of O is empty, 1.17 Å from the O, 1.74 Å from the Sr and 2.48 Å from the Ga.", "relaxation_energy_eV": {"HSE06": 1.47, "DD-r²SCAN": 1.43, "HISS": 1.49, "r²SCAN": 1.2}, "phonon_energy_meV": {"HSE06": 35, "DD-r²SCAN": 36, "HISS": 37, "r²SCAN": 33}, "Huang_Rhys_factor": {"HSE06": 38.0, "DD-r²SCAN": 36.0, "HISS": 36.0, "r²SCAN": 31.0}}], "electron_capture": {"reaction": "Ga_Hf–Sr_Hf(0) + e⁻ → Ga_Hf–Sr_Hf(-1)", "centre": "neutral", "energy_released_eV": {"HSE06": 4.87, "DD-r²SCAN": 5.22, "HISS": 5.25, "r²SCAN": 4.38}, "barrier_on_the_curves_eV": {"HISS": "over 2.5"}, "Marcus's_barrier_eV": {"HSE06": 2.45, "DD-r²SCAN": "over 2.5", "HISS": "over 2.5", "r²SCAN": 2.38}, "emitted_light_eV": {"HSE06": 3.4, "DD-r²SCAN": 3.78, "HISS": 3.77, "r²SCAN": 3.18}, "its_width_at_0_K_eV": {"HSE06": 0.63, "DD-r²SCAN": 0.6, "HISS": 0.61, "r²SCAN": 0.59}, "doubts_on_the_cross_section": "In HSE06 the capture releases over three times its relaxation energy, where one vibration gives far too little, and other routes usually take over.", "direct_multiphonon_cross_section_at_300_K_cm²": {"HSE06": "under 1e-24", "DD-r²SCAN": "under 1e-24", "HISS": "under 1e-24", "r²SCAN": "under 1e-24"}, "in_HSE06": {"coupling_eV_per_u½Å": 0.0049, "coupling_taken_at": "Ga_Hf–Sr_Hf(0)", "Sommerfeld_factor_at_300_K": 1.0}}, "hole_capture": {"reaction": "Ga_Hf–Sr_Hf(-1) + h⁺ → Ga_Hf–Sr_Hf(0)", "centre": "attractive", "energy_released_eV": {"HSE06": 0.75, "DD-r²SCAN": 1.11, "HISS": 1.24, "r²SCAN": 0.08}, "barrier_rests_on_an_extended_curve_in": "HSE06, DD-r²SCAN and r²SCAN", "barrier_on_the_curves_eV": {"HSE06": 0.04, "DD-r²SCAN": 0.0, "HISS": 0.0}, "Marcus's_barrier_eV": {"HSE06": 0.06, "DD-r²SCAN": 0.01, "HISS": 0.01, "r²SCAN": 0.24}, "absorbed_light_that_frees_the_carrier_eV": {"HSE06": 2.22, "DD-r²SCAN": 2.55, "HISS": 2.73, "r²SCAN": 1.28}, "doubts_on_the_cross_section": "A value over 1.7e-14 cm² passes what s-wave scattering allows at 300 K, so it only shows that the capture is very fast.", "direct_multiphonon_cross_section_at_300_K_cm²": {"HSE06": 7.5e-14, "DD-r²SCAN": 2.5e-13, "HISS": 2.4e-13, "r²SCAN": 4.3e-17}, "its_range_among_the_hybrids_in_decades": 0.5, "in_HSE06": {"coupling_eV_per_u½Å": 0.037, "coupling_taken_at": "Ga_Hf–Sr_Hf(0)", "Sommerfeld_factor_at_300_K": 9.0, "coefficient_at_300_K_cm³_per_s": 5.5e-07, "cross_section_cm²": {"150 K": 1.2e-13, "450 K": 5.7e-14}, "its_activation_energy_near_300_K_eV": -0.02}}, "agreement_between_methods": {"the_level_lies": {"in the gap's lower half": "HSE06, DD-r²SCAN, HISS and r²SCAN"}, "the_lower_barrier_on_the_curves_is": {"the hole's": "HSE06, DD-r²SCAN, HISS and r²SCAN"}, "the_electron's_capture_is": {"inverted": "HSE06, DD-r²SCAN, HISS and r²SCAN"}, "the_hole's_capture_is": {"not inverted": "HSE06, DD-r²SCAN, HISS and r²SCAN"}, "range_of_λ_among_the_hybrids_as_percent_of_its_mean": 9}, "atoms_in_HSE06": {"orbital_that_takes_the_carrier": "By Löwdin's projections at x = 0.5 and one k-point, which can make like atoms differ, it has 53% on O9 (mostly p) and 25% on O12 (mostly p), and 7% on the half of the atoms that is furthest from the defect.", "bonds_and_near_distances_that_change_most_Å_from_0_to_-1": ["O9–O12 2.30 → 2.68", "O12–Zr4 2.302 → 2.137", "Zr2–O9 2.107 → 1.976", "Zr3–O9 2.135 → 2.043", "Zr3–O15 2.226 → 2.309", "O13–Zr2 2.144 → 2.222", "Zr3–O14 2.060 → 2.133"], "columns": "atom | place at x = 0, in Å from the defect's middle | move to x = 1, in Å | moments at x = 0 and 1, in μB | Bader charges likewise", "nearest_atoms": ["O1 | -0.05 -0.97 -0.50 | 0.00 0.03 0.00 | 0.00 0.00 | -0.74 -0.74", "Sr1 | 1.18 1.53 0.27 | 0.00 -0.02 0.04 | 0.01 0.00 | 1.62 1.61", "Ga1 | -1.61 -0.64 0.64 | -0.02 -0.02 -0.01 | 0.00 0.00 | 2.02 2.02", "O2 | -0.07 -2.34 -0.93 | 0.00 0.03 0.00 | 0.00 0.00 | -0.75 -0.75", "O3 | -2.08 0.83 -0.37 | -0.02 -0.01 0.00 | 0.00 0.00 | -1.37 -1.37", "O4 | -2.61 -1.89 1.55 | -0.03 -0.01 0.00 | 0.00 0.00 | -1.36 -1.36", "O5 | -0.56 0.16 2.02 | -0.10 -0.02 0.02 | 0.03 0.00 | -1.38 -1.39", "Zr1 | 1.12 -1.00 -2.39 | 0.00 0.00 0.00 | 0.00 0.00 | 2.70 2.70", "O6 | -0.13 2.87 1.65 | -0.02 0.00 0.00 | 0.00 0.00 | -1.37 -1.37", "O7 | 3.15 0.58 -0.62 | 0.04 0.03 0.05 | 0.00 0.00 | -1.37 -1.37", "O8 | -0.32 2.88 -1.06 | -0.01 -0.01 0.01 | 0.00 0.00 | -1.38 -1.38", "O9 | 2.17 0.53 2.27 | -0.19 0.14 0.13 | 0.61 0.00 | -0.97 -1.35", "O10 | -2.90 -1.99 -1.00 | 0.00 0.01 0.00 | 0.00 0.00 | -1.36 -1.36", "O11 | 2.53 3.21 -1.04 | 0.00 0.00 0.00 | 0.00 0.00 | -1.38 -1.38", "Zr2 | 0.98 -1.10 2.89 | 0.03 0.11 0.01 | 0.01 0.00 | 2.72 2.71", "Zr3 | 3.71 1.87 2.89 | -0.06 -0.12 -0.04 | -0.01 0.00 | 2.73 2.73", "O12 | 4.42 0.11 2.07 | 0.16 -0.03 0.00 | 0.29 0.00 | -1.21 -1.38", "O13 | -0.24 -2.31 4.17 | 0.00 0.01 0.01 | 0.00 0.00 | -1.38 -1.39", "O14 | 5.04 2.81 4.15 | -0.01 -0.04 -0.03 | 0.00 0.00 | -1.38 -1.39", "O15 | 5.27 2.76 1.58 | 0.00 0.00 -0.03 | 0.00 0.00 | -1.39 -1.39", "Zr4 | 6.30 -0.96 2.84 | -0.01 0.02 -0.02 | 0.01 0.00 | 2.74 2.74"]}, "curves_in_HSE06": {"columns": "x | Q in u½Å | the cell's energy in eV above its own minimum, of Ga_Hf–Sr_Hf(0) | of Ga_Hf–Sr_Hf(-1). Brackets mark a point that the curve leaves out, as one charge's electrons are changing their state there or before it, and a dash one that wasn't obtained.", "points": ["-1.47 | -4.14 | 2.626 | (7.715)", "-1.11 | -3.12 | 1.420 | 5.587", "-0.75 | -2.10 | 0.616 | 3.764", "-0.38 | -1.08 | 0.155 | 2.312", "0.00 | 0.00 | 0.000 | 1.185", "0.25 | 0.70 | 0.061 | 0.659", "0.50 | 1.41 | 0.232 | 0.290", "0.75 | 2.11 | 0.489 | 0.072", "1.00 | 2.81 | (0.710) | 0.000", "1.35 | 3.79 | (0.844) | 0.136", "1.73 | 4.88 | – | 0.595", "2.13 | 5.99 | – | 1.398", "2.55 | 7.16 | – | 2.601"]}, "host_crystal": {"primitive_cell_Å": ["0.0000 5.0511 0.0000", "-0.0077 0.0000 5.0781", "5.2654 0.0000 -0.0080"], "supercell_matrix": [[-2, 1, -1], [1, -2, -1], [-1, -2, 1]], "nearest_image_Å": 12.5, "means_over_directions_in_r²SCAN": {"optical_permittivity": 4.88, "static_permittivity": 23.6, "mean_longitudinal_optical_phonon_meV": 83}, "masses_of_one_band_and_valley_in_HSE06": {"electron": {"density_of_states": 1.8, "harmonic_mean": 1.8}, "hole": {"density_of_states": 2.5, "harmonic_mean": 1.7}}}, "notes_on_the_results": {"notes_with_values_in_HSE06_unless_they_name_another_method": ["The search for starts, in HSE06 or r²SCAN, met a state well under its own lowest Ga_Hf–Sr_Hf(0), at this charge or another, in which the host had rearranged further or another defect had formed. That state wasn't taken as a start."]}, "run_times": ["HSE06 relaxation and search for lower electronic states in our DFT code, 3 runs (144 atoms): 30 to 45 s each on one H100.", "HSE06 in our DFT code: both charges' relaxations, the points of both curves, and the searches for lower electronic states (144 atoms): 218 s on one H100.", "HSE06 relaxation of the perfect supercell, and band edges in the primitive cell, in our DFT code (144 atoms): 24 s on one H200.", "HSE06 electron–phonon couplings with the band edges in our DFT code (144 atoms): 104 s on one H100.", "DD-r²SCAN in our DFT code: both charges' relaxations, the points of both curves, and the searches for lower electronic states (144 atoms): 304 s on one H100.", "DD-r²SCAN relaxation of the perfect supercell, and band edges in the primitive cell, in our DFT code (144 atoms): 24 s on one H200.", "HISS in our DFT code: both charges' relaxations, the points of both curves, and the searches for lower electronic states (144 atoms): 331 s on one H100.", "HISS relaxation of the perfect supercell, and band edges in the primitive cell, in our DFT code (144 atoms): 34 s on one H200.", "r²SCAN in our DFT code: both charges' relaxations, the points of both curves, and the searches for lower electronic states (144 atoms): 941 s on 32 vCPUs (Intel Xeon 6975P-C).", "r²SCAN relaxation of the perfect supercell, and band edges in the primitive cell, in our DFT code (144 atoms): 17 s on 32 vCPUs (AMD EPYC)."]}